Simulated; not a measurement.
{"formula": "Li2TlBi3S6", "space_group": "C2/m", "property": "spin–orbit splittings at the band edges", "method": {"name": "r²SCAN with spin–orbit coupling", "program": "dft", "known_error": "In our tests on 11 semiconductors with no atom heavier than tellurium, r²SCAN's split-off energies were typically 5% under the measured ones (in Carrier and Wei, arXiv:cond-mat/0403409), while its gaps are usually too narrow, and its spin splittings have had only one test against measurement (Sakano et al., arXiv:1205.3005)."}, "notes": ["The bands, and so the gap, were made self-consistent with spin–orbit coupling, with no atom moved.", "The crystal has an inversion, which with time reversal keeps every level twofold, so no band's spins are split.", "The remaining notes are on the crystal's structure and ground state.", "The ground state's two gaps alone don't show whether spin–orbit coupling has inverted the bands.", "Without spin–orbit coupling, the gap in r²SCAN of a compound of Pb, Bi or Po can be far wider than the real one, as it is in PbTe and Bi₂Te₃.", "With spin–orbit coupling a gap in r²SCAN is usually too narrow, unless the bands are inverted, so it needn't be nearer the real one than the gap without."], "caution": "Some of these results are doubtful; see the notes after them.", "structure": {"cell": {"a": 17.304, "b": 4.049, "c": 8.504, "beta": 101.72}, "sites": [["Li", "4i", 0.3347, 0, 0.7143], ["Tl", "2a", 0, 0, 0], ["Bi", "2c", 0, 0, 0.5], ["Bi", "4i", 0.3339, 0, 0.1682], ["S", "4i", 0.169, 0, 0.6175], ["S", "4i", 0.1792, 0, 0.104], ["S", "4i", 0.482, 0, 0.7175]], "relaxed_in": "r²SCAN", "starting_structure": "a calculated one from the Alexandria database"}, "values": {"r²SCAN_gap_without_the_coupling_eV": 0.64, "r²SCAN_gap_with_the_coupling_eV": 0.19, "valence_top_at": "Γ", "conduction_bottom_at": "Γ", "valence_spin_splitting_meV": 0, "valence_spin_splitting_coefficient_α_eV_Å": 0, "conduction_spin_splitting_meV": 0, "conduction_spin_splitting_coefficient_α_eV_Å": 0}, "ground_state": {"method": "r²SCAN", "program": "dft", "energy_above_hull_meV_per_atom": 25, "magnetic_order": "none"}, "notes_on_the_results": {"notes": ["In so narrow a gap the coupling may have inverted the bands, which this calculation doesn't check.", "Without the coupling, neither edge is a threefold level that lies clear of the other bands, so no split-off energy is given."]}, "run_times": {"this_property": ["r²SCAN+SOC single point with band energies (12 atoms, 60 k-points, with a search for the band edges over many further k-points): 13 s on 16 vCPUs (Intel Xeon)."]}}